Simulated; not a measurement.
{"formula": "C12H16Br2O2", "space_group": "P-1", "property": "orbital make-up of the electronic states", "method": {"name": "r²SCAN+rVV10, with Löwdin's projections of the states", "program": "our DFT code", "known_error": "In our tests on 61 crystals, our DFT code and VASP agreed within 0.05 eV on a centre and 1 point on a share nine times in ten, but another choice of orbitals often changes a share by 10 to 60% of itself, and typically moves a centre by 0.1 eV, or by 0.3 for an early metal's d and 0.7 for a metal's p."}, "notes": ["Our DFT code projects the states on free atoms' orbitals, made orthogonal by Löwdin's method, and our own script averages over energy, so counts and shares are approximate.", "A shell's centre is the mean energy of the middle 80% of its filled states, over all its element's atoms, and its marks are the means around their 10% and 90% points. Its count includes its share of the bonds, so a formally empty shell has one too.", "Energies are from the valence-band top, and states are counted down to −12 eV. A shell may have gaps between its marks, so its centre is a mean and needn't be a level. Weight in a distant band can pull a mark far out, and the centre too.", "The shares of the highest filled and the lowest empty state are means over any states that are degenerate with them. Those within 0.3 eV can differ, since a flatter band nearby can outweigh that state.", "The rest of the states lies in shells that aren't named, such as most elements' outer s, or in no orbital, as between the atoms.", "These states are calculated without spin–orbit coupling, which would split Br 4p.", "The remaining notes are on the crystal's structure and ground state.", "In a crystal of molecules, the gap in r²SCAN+rVV10 was typically 35 to 45% narrower than by G₀W₀ in our tests."], "caution": "Some of these results are doubtful; see the notes after them.", "structure": {"cell": {"a": 8.528, "b": 8.91, "c": 9.981, "alpha": 66.12, "beta": 77.8, "gamma": 62.99}, "sites": [["C", "2i", 0.0045, 0.2715, 0.0537], ["C", "2i", 0.0511, 0.7502, 0.0702], ["C", "2i", 0.0789, 0.0927, 0.1796], ["C", "2i", 0.1249, 0.5754, 0.1997], ["C", "2i", 0.131, 0.113, 0.3042], ["C", "2i", 0.1835, 0.601, 0.32], ["C", "2i", 0.2668, 0.923, 0.5345], ["C", "2i", 0.2754, 0.0623, 0.5579], ["C", "2i", 0.3365, 0.7468, 0.6375], ["C", "2i", 0.3489, 0.0276, 0.6853], ["C", "2i", 0.4055, 0.7139, 0.7649], ["C", "2i", 0.4106, 0.855, 0.7895], ["H", "2i", 0.0183, 0.9654, 0.7799], ["H", "2i", 0.0247, 0.521, 0.2443], ["H", "2i", 0.0189, 0.2063, 0.3491], ["H", "2i", 0.0622, 0.1502, 0.8919], ["H", "2i", 0.0719, 0.6957, 0.3635], ["H", "2i", 0.1088, 0.6307, 0.9064], ["H", "2i", 0.1032, 0.3278, 0.0119], ["H", "2i", 0.1498, 0.8064, 0.0278], ["H", "2i", 0.1949, -0.0028, 0.1402], ["H", "2i", 0.2361, 0.4752, 0.1609], ["H", "2i", 0.2351, 0.1621, 0.2688], ["H", "2i", 0.2406, 0.4743, 0.4109], ["H", "2i", 0.2267, 0.1977, 0.4782], ["H", "2i", 0.2829, 0.6563, 0.2769], ["H", "2i", 0.2922, 0.6545, 0.5151], ["H", "2i", 0.4547, 0.5782, 0.8447], ["O", "2i", 0.1962, 0.9387, 0.4181], ["O", "2i", 0.3333, 0.6092, 0.6133], ["Br", "2i", 0.363, 0.2231, 0.706], ["Br", "2i", 0.5028, 0.8042, 0.9672]], "relaxed_in": "r²SCAN+rVV10", "starting_structure": "a measured one from the Crystallography Open Database"}, "values": {"filled_shells": {"C 2p": {"electrons_per_atom": 2.8, "centre_eV": -5.01, "lower_mark_eV": -9.3, "upper_mark_eV": -1.8}, "H 1s": {"electrons_per_atom": 0.7, "centre_eV": -5.24, "lower_mark_eV": -10.0, "upper_mark_eV": -2.4}, "O 2p": {"electrons_per_atom": 4.4, "centre_eV": -5.28, "lower_mark_eV": -9.6, "upper_mark_eV": -1.6}, "Br 4p": {"electrons_per_atom": 5.0, "centre_eV": -2.81, "lower_mark_eV": -5.9, "upper_mark_eV": -1.4}}, "shares_within_0.3_eV_of_the_valence_band_top_percent": {"C 2p": 55, "O 2p": 25, "Br 4p": 16, "H 1s": 2, "the rest": 2}, "shares_within_0.3_eV_of_the_conduction_band_bottom_percent": {"C 2p": 39, "Br 4p": 30, "H 1s": 5, "O 2p": 1, "the rest": 25}, "shares_of_the_highest_filled_state_percent": {"C 2p": 55, "O 2p": 28, "Br 4p": 15, "H 1s": 1, "the rest": 1}, "shares_of_the_lowest_empty_state_percent": {"Br 4p": 33, "C 2p": 28, "H 1s": 8, "O 2p": 1, "the rest": 30}}, "ground_state": {"method": "r²SCAN+rVV10", "program": "our DFT code", "energy_above_hull_meV_per_atom": 165, "magnetic_order": "none"}, "notes_on_the_results": {"notes": ["What a shell has below the lowest energy that is counted, as in the 2s bands of N, O and F, is left out, so its count can be short. That limit may run through a band here, so the marks and centres of H 1s may depend on it.", "The remaining notes are on the crystal's structure and ground state.", "Its volume ends 8% smaller than in the measured structure from which it began. The calculation leaves out thermal and zero-point expansion."]}, "run_times": {"this_property": ["Our DFT code, r²SCAN+rVV10 single point with density of states (64 atoms, 48 k-points, 384-point k-mesh for the density of states): 4.3 min on 16 vCPUs (Intel Xeon)."]}}